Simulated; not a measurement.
{"formula": "EuC2", "space_group": "I4/mmm", "property": "orbital make-up of the electronic states", "method": {"name": "r²SCAN, with Löwdin's projections of the states", "program": "our DFT code", "known_error": "In our tests on 61 crystals, our DFT code and VASP agreed within 0.05 eV on a centre and 1 point on a share nine times in ten, but another choice of orbitals often changes a share by 10 to 60% of itself, and typically moves a centre by 0.1 eV, or by 0.3 for an early metal's d and 0.7 for a metal's p."}, "notes": ["Our DFT code projects the states on free atoms' orbitals, made orthogonal by Löwdin's method, and our own script averages over energy, so counts and shares are approximate.", "A shell's centre is the mean energy of the middle 80% of its filled states, over all its element's atoms, and its marks are the means around their 10% and 90% points. Its count includes its share of the bonds, so a formally empty shell has one too.", "Energies are from the Fermi level, and states are counted down to −12 eV, or −17 for Eu 5d and C 2p. A shell may have gaps between its marks, so its centre is a mean and needn't be a level. Weight in a distant band can pull a mark far out, and the centre too.", "Densities of states are of both spins, and are converged to about 5%, except beside narrow peaks and in dips. Those at the Fermi level are averaged over about 0.1 eV, so beside a steep edge they take in its tail.", "The rest of the states lies in shells that aren't named, such as most elements' outer s, or in no orbital, as between the atoms. Most metals' empty p shells aren't projected on, so their neighbours' counts and shares take in part of that weight.", "The d shell of Eu is wide enough to take in part of the neighbours' states, so its weight in the filled states and at the Fermi level can be too high.", "These states are calculated without spin–orbit coupling, which would split Eu 4f.", "The remaining notes are on the crystal's structure and ground state.", "r²SCAN puts Eu's filled 4f levels too high, which narrows the gap of a compound of divalent Eu or closes it, and its volume can be 5% too small. It also binds trivalent Eu too weakly, by about 0.6 eV for each Eu atom beyond its usual error, in our test against measurement.", "r²SCAN can choose the wrong magnetic order in a metal."], "values": {"filled_shells": {"Eu 5d": {"electrons_per_atom": 1.3, "centre_eV": -4.16, "lower_mark_eV": null, "upper_mark_eV": -1.0}, "Eu 4f": {"electrons_per_atom": 6.7, "centre_eV": -0.32, "lower_mark_eV": -0.5, "upper_mark_eV": -0.1}, "C 2p": {"electrons_per_atom": 3.0, "centre_eV": -4.09, "lower_mark_eV": -9.2, "upper_mark_eV": -2.6}}, "states_at_the_fermi_level_per_eV_per_atom": 0.82, "mean_states_per_eV_per_atom_in_ranges_from_the_fermi_level": {"−1.5 to 0 eV": 1.56, "−0.3 to 0 eV": 4.06, "0 to 0.3 eV": 0.26, "0 to 1.5 eV": 0.23}, "shares_at_the_fermi_level_percent": {"Eu 4f": 91, "C 2p": 4, "Eu 5d": 4, "the rest": 1}, "states_at_the_fermi_level_per_eV_per_atom_of_its_element": {"Eu 5d": 0.088, "Eu 4f": 2.24, "C 2p": 0.053}}, "structure": {"cell": {"a": 3.918, "c": 6.536}, "sites": [["Eu", "2a", 0, 0, 0], ["C", "4e", 0, 0, 0.4032]], "relaxed_in": "r²SCAN", "starting_structure": "a calculated one from the Materials Project"}, "ground_state": {"method": "r²SCAN", "program": "our DFT code", "energy_above_hull_meV_per_atom": 37, "magnetic_order": "antiferromagnetic"}, "notes_on_the_results": {"notes": ["Part of Eu 5d lies far down, among the s bands, which pull its lower mark down to −10.9 eV, so that isn't given as a value.", "Within 1.5 eV of the Fermi level the density of states, per eV and atom and averaged over about 0.1 eV, is highest (5.40) at −0.25 eV. It stays above half of that from −0.58 to −0.08 eV. Unaveraged, it is under 0.002, as in a gap or a very light band, from about −2.25 to −1.10 eV."]}, "run_times": {"this_property": ["Our DFT code, r²SCAN single point with density of states (12 atoms, 243 k-points, 1,445-point k-mesh for the density of states, spin-polarised): 18 s on 16 vCPUs (AMD EPYC)."]}}